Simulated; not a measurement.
{"formula": "Ga2Ti7O6", "space_group": "C2/m", "property": "dilute substitutional solute", "of": {"solute": "N", "on_the_site_of": "O"}, "method": {"name": "r²SCAN supercell, relaxed in a fixed cell and corrected for its strain", "program": "dft", "known_error": "In pure non-magnetic metals, plain r²SCAN missed 22 measured heats of solution by 0.13 eV on average and up to 0.5, 32 changes of volume by 0.6 Å³ and up to 3.8, with transition metals' the worst, and 18 bindings with a vacancy by 0.07 eV and up to 0.2, and all three heats at saturation were 0.3 to 0.7 eV too high; no compound was checked."}, "notes": ["One atom of N took the place of one of O in a supercell of 60 atoms that repeats every 9.3 Å, and the atoms were relaxed in the fixed cell. Each of three unlike sites was calculated.", "An element's sites are numbered in the order in which the structure lists them."], "structure": {"cell": {"a": 17.243, "b": 2.964, "c": 7.213, "beta": 105.86}, "sites": [["Ga", "4i", 0.0619, 0, 0.6874], ["Ti", "2a", 0, 0, 0], ["Ti", "4i", 0.2101, 0, 0.6541], ["Ti", "4i", 0.3385, 0, 0.0394], ["Ti", "4i", 0.4259, 0, 0.6194], ["O", "4i", 0.2343, 0, 0.1475], ["O", "4i", 0.3108, 0, 0.5414], ["O", "4i", 0.4193, 0, 0.8831]], "relaxed_in": "r²SCAN", "starting_structure": "a calculated one from the Open Quantum Materials Database"}, "values": {"replaces": "O", "site": ["O", "4i", 0.2343, 0, 0.1475], "heat_of_solution_from_its_element_eV": -2.74, "chemical_potential_of_the_replaced_atom_for_that_heat_from_its_element_eV": -4.88, "heat_of_solution_at_saturation_eV": 0.51, "change_of_volume_Å3_per_solute_atom": 1.0}, "ground_state": {"method": "r²SCAN", "program": "dft", "energy_above_hull_meV_per_atom": 0, "magnetic_order": "none"}, "notes_on_the_results": {"notes": ["Its heat of solution on O1 is −2.74 eV, counted from N₂ molecules, so dissolving it gives off heat. That is for the growth of the host that favours the solute most, with a chemical potential, counted from the element at 0 K, of −4.88 eV for O, in equilibrium with solid TiO from the Materials Project and solid Ti₃Ga₂O from Alexandria. The heat would be −2.41 eV on O3 and −2.09 eV on O2. At saturation the heat on O1 is 0.51 eV, with chemical potentials, counted from the elements at 0 K, of −2.98 eV for N and −4.60 eV for O, in equilibrium with solid TiO from the Materials Project, solid Ti₂O₃ from the Materials Project and solid Ti₂GaN from the Materials Project. The higher the heat at saturation, the less dissolves there. The other elements' sites weren't calculated, and may be cheaper.", "With the N on O1, relaxing moves the nearest atoms: 5 Ti by 0.06 Å inwards on average. The N stays on the site, and as nearest neighbours has 5 Ti at 2.04 to 2.14 Å. By the cell's stress and the host's bulk modulus, each atom of N would swell the crystal by 1.0 Å³, or 8% of a mean atom's volume. This state has no moments, and no run started with one on the solute.", "On O3 the N would change the volume by +1.0 Å³, and has 4 Ti at 1.91 to 2.00 Å. On O2 it would change the volume by +1.4 Å³, and has 4 Ti at 1.88 to 2.04 Å.", "No site between the atoms was calculated. Each cell was relaxed again after the N had been pushed 0.3 Å off its place, so that no symmetry could hold it. That gained no more than 0.02 eV. A lower form may still have been missed. Zero-point motion and the entropy of vibrations are left out."]}, "run_times": {"this_property": ["Choice of a supercell: 2 s on 16 vCPUs (AMD EPYC).", "r²SCAN single point (15 atoms, 840 k-points): 53 s on 16 vCPUs (AMD EPYC).", "r²SCAN single point, 8 runs: from 52 s (15 atoms, 840 k-points) to 3.9 min (60 atoms, 210 k-points) on 16 vCPUs (AMD EPYC), summing to 18 min.", "r²SCAN relaxation in a fixed cell, 9 runs (60 atoms, 3×3×3 k-mesh): from 50 s to 1.7 min (both of those: 6 steps) on 16 vCPUs (AMD EPYC), summing to 9.9 min.", "Together these used 7.7 vCPU-hours.", "Its runs, timed or not, include those on the perfect crystal, but not any shared ones behind its elements' energies and its competing phases."]}}